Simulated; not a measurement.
{"formula": "Sr2IrTaO6", "space_group": "C2/m", "property": "Mössbauer parameters", "of": {"nucleus": "193Ir"}, "method": {"name": "r²SCAN", "program": "dft", "known_error": "These runs use's own PAW data, which differ from the ground state's."}, "notes": ["Spin–orbit coupling is left out, which can move the gradients at and beside Ir and Ta. In our tests it moved some heavy elements' by next to nothing, and Bi's in Bi₂Se₃ by over half.", "The remaining notes are on the crystal's structure and ground state.", "In our tests on compounds of Rh, Ir, Pd, Pt or Au with oxygen or a halogen, the gap in r²SCAN was typically 30 to 50% narrower than HSE06's, which may itself be too wide.", "With spin–orbit coupling a gap in r²SCAN is usually too narrow, so it needn't be nearer the real one than the gap without."], "values": {"sites": {"Ir": {"isomer_shift_mm_per_s": -2.14, "quadrupole_splitting_mm_per_s": -0.1, "Vzz_1e21_V_per_m2": -0.67, "asymmetry": 0.1, "Vzz_axis": "towards a neighbouring O"}}}, "structure": {"cell": {"a": 9.76, "b": 5.602, "c": 5.682, "beta": 125.62}, "sites": [["Sr", "4i", 0.2514, 0, 0.7546], ["Ir", "2a", 0, 0, 0], ["Ta", "2d", 0, 0.5, 0.5], ["O", "4i", 0.2545, 0, 0.3111], ["O", "8j", 0.0298, 0.2529, 0.7742]], "relaxed_in": "r²SCAN", "starting_structure": "a calculated one, made by putting other elements into a structure from the Materials Project or the Crystallography Open Database and relaxing it with the learned potential PET-OMat"}, "ground_state": {"method": "r²SCAN", "program": "dft", "energy_above_hull_meV_per_atom": 11, "magnetic_order": "none"}, "notes_on_the_results": {"notes": ["The parameters are for atoms at rest. Velocities are for the γ ray of 73 keV. The splitting has the sign of eQVzz, for the ground level's tabulated quadrupole moment Q of +751 mb (Stone, IAEA, INDC(NDS)-0833, 2021).", "By Löwdin's projections in the DFT code, Ir's d orbitals hold 7.28 electrons, and dxy + dx²−y² − (dxz + dyz)/2 − dz² is −0.01, with z along the axis of Vzz. These counts move charge from anions to cations, so they compare only between sites with like neighbours, and to about 0.03 electron. A positive imbalance makes Vzz more positive, but uneven p orbitals, which aren't counted, often outweigh it.", "The isomer shift is against Ir metal, from the density at the nucleus by a straight line that is fitted to the measured shifts of 7 sites. So few sites make the known error itself unsure, and five of them are complex ions, which we calculated in salts of our own choice."]}, "run_times": {"this_property": ["r²SCAN single point with electric field gradients (10 atoms, 300 k-points): 17 s on 4 vCPUs (Intel Xeon).", "r²SCAN single point (10 atoms, 300 k-points): 22 s on 4 vCPUs (AMD EPYC).", "Together these used 2.6 vCPU-minutes."]}}